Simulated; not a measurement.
{"formula": "C22H14N2", "space_group": "P-1", "property": "refractive index and optical absorption", "method": {"name": "r²SCAN+rVV10 by independent particles, moved to HSE06's gap, without excitons, local fields, phonons or spin–orbit coupling", "program": "dft", "known_error": "In our tests on three crystals of molecules or rare-gas atoms the refractive index was 6 to 9% too high, partly because their relaxed cells are denser than the measured ones."}, "notes": ["Local fields, which are strong in a molecule or a molecular ion, would lower the index most along its bonds, and can halve the birefringence.", "The onsets rest on HSE06's gap, which is too narrow in such crystals, and leave out excitons, which lower a real edge and so take back much of that error, or reverse it. In our two tests, that gap lay 0.3 and 0.4 eV above the measured edge of absorption.", "Coordinates of k are in the reciprocal axes of the conventional cell.", "The remaining notes are on the crystal's structure and ground state.", "In a crystal of molecules, the gap in r²SCAN+rVV10 was typically 35 to 45% narrower than by G₀W₀ in our tests."], "caution": "Some of these results are doubtful; see the notes after them.", "values": {"refractive_index_at_long_wavelengths": 1.87, "electronic_permittivity": 3.62, "refractive_index_at_589_nm": 1.97, "refractive_index_at_589_nm_by_polarisation": {"at 17° from b": 1.56, "at 40° from a": 1.83, "at 51° from a": 2.51}, "birefringence_at_long_wavelengths": 0.78, "birefringence_at_589_nm": 0.953, "abbe_number": 12, "onset_of_direct_absorption_at_1_per_μm_eV": 3.39, "onset_above_band_gap_eV": 0.17, "onset_of_direct_absorption_at_10_per_μm_eV": 3.96, "direct_absorption_at_589_nm_per_μm": 0, "efficiency_of_an_ideal_solar_cell_0.5_μm_thick_by_direct_absorption_percent": 1.2}, "structure": {"cell": {"a": 6.29, "b": 6.945, "c": 9.511, "alpha": 103.15, "beta": 99.68, "gamma": 91.79}, "sites": [["C", "2i", 0.0216, 0.4936, 0.3558], ["C", "2i", 0.0632, 1.0022, 0.3177], ["C", "2i", 0.0942, 0.0625, 0.8068], ["C", "2i", 0.1373, 0.7465, 0.0713], ["C", "2i", 0.1815, 0.5532, 0.6132], ["C", "2i", 0.2, 0.5454, 0.467], ["C", "2i", 0.2695, 0.9318, 0.3176], ["C", "2i", 0.3067, 0.8028, 0.189], ["C", "2i", 0.3643, 0.6137, 0.727], ["C", "2i", 0.4318, 0.9826, 0.4447], ["C", "2i", 0.479, 0.3299, 0.1776], ["H", "2i", 0.0399, 0.4874, 0.2437], ["H", "2i", 0.0271, 0.1038, 0.4138], ["H", "2i", 0.1634, 0.6442, 0.9721], ["H", "2i", 0.2547, 0.0085, 0.8091], ["H", "2i", 0.3555, 0.5808, 0.4413], ["H", "2i", 0.3369, 0.2808, 0.0938], ["H", "2i", 0.4627, 0.743, 0.1831], ["N", "2i", 0.0613, 0.1904, 0.9281]], "relaxed_in": "r²SCAN+rVV10", "starting_structure": "a measured one from the Crystallography Open Database"}, "ground_state": {"method": "r²SCAN+rVV10", "program": "dft", "energy_above_hull_meV_per_atom": 356, "magnetic_order": "none"}, "notes_on_the_results": {"notes": ["Every transition is moved up by 0.70 eV, which makes the least direct gap 3.25 eV, as in HSE06. The band gap in HSE06 is 3.22 eV, and without phonons nothing is absorbed between the two.", "The transition across r²SCAN+rVV10's least direct gap, at the zone-boundary point k = (0.5, 0, 0), is weak: its Kane energy 2|p|²/m is 0.02 eV, as a mean over polarisations. The first transition at that point whose mean Kane energy is 1 eV or more lies 0.65 eV higher.", "Some polarisation reaches 1 per μm at 3.35 eV, but from 3.67 to 3.88 eV none does, and only at 4.05 eV do they all. The first polarisation lies at 53° from a and the last at 42° from a, 85° apart. In between, the strongest absorption falls back to 0.00 per μm, at 3.78 eV.", "Up to 10 eV, the mean ε₂, smoothed by 0.1 eV, has peaks of 14 at 4.1 eV, 2.2 at 5.1 eV, 3.1 at 6.1 eV and 4.3 at 8.0 eV.", "The mean indices, the absorption, its onsets and the efficiency are from n and k averaged over the three principal polarisations, whose permittivities are the eigenvalues of the complex tensor. The electronic permittivity is the mean of those eigenvalues in the static limit, and so needn't be the mean index squared.", "A weaker band lies below the main absorption, and the onset at 1 per μm may be either's.", "The remaining notes are on the crystal's structure and ground state.", "Its volume ends 7% smaller than in the measured structure from which it began. The calculation leaves out thermal and zero-point expansion."]}, "run_times": {"this_property": ["HSE06 single point with band energies (38 atoms, 30 k-points, bands at 6 k-points): 20 s on 32 vCPUs (AMD EPYC).", "r²SCAN+rVV10 single point with independent-particle optics (38 atoms, 48 k-points, 151 bands, k·p interpolation between the k-points): 27 s on 16 vCPUs (AMD EPYC).", "r²SCAN+rVV10 single point with independent-particle optics (38 atoms, 48 k-points, 1 k-point for the optics, 55 empty bands): 16 s on 16 vCPUs (AMD EPYC).", "Together these used 22 vCPU-minutes."]}}